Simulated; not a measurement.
{"formula": "Rb2SrCuCl5", "space_group": "Cmc2_1", "property": "effective masses", "method": {"name": "r²SCAN+rVV10 without spin–orbit coupling or phonons, as the bare bands' conductivity masses, averaged over each edge's carriers at 300 K", "program": "The DFT code and BoltzTraP2 26.3.1", "known_error": "We have no test on bands as narrow as its holes', whose masses depend strongly on the functional, and whose real carriers often hop as small polarons, while in our tests the electrons' masses of 12 semiconductors were 8% off HSE06's."}, "notes": ["A carrier's mass is the harmonic mean over directions.", "The distance to the next band is the least at one k-point, among the states within 0.1 eV of the edge.", "Values are capped at 50 mₑ. A heavier mass is only rough, and the interpolation's noise can make it far too light.", "Coordinates of k are in the reciprocal axes of the conventional cell.", "The remaining notes are on the crystal's structure and ground state.", "r²SCAN binds monovalent Cu in halides too weakly against divalent Cu and the metal, by 0.3 to 0.5 eV for each Cu atom in our tests against measurement. So it makes the real CuCl, CuBr and CuI unstable, and halides with less Cu too stable.", "r²SCAN+rVV10 puts Cu's and Ag's filled d levels too high, so such a compound's gap is typically 1 to 2 eV too narrow, and can close."], "values": {"electron_mass_mₑ": 0.45, "electron_masses_by_direction_mₑ": {"along a": 0.34, "along c": 0.5, "along b": 0.59}, "electron_density_of_states_mass_mₑ": 0.46, "effective_density_of_conduction_states_at_300_K_per_cm3": 7.8e+18, "conduction_bottom_at": "Γ", "distance_to_the_next_conduction_band_eV": 0.5, "hole_mass_mₑ": 4.3, "hole_masses_by_direction_mₑ": {"along a": 2.0, "along c": 5.1, "along b": "over 50"}, "hole_density_of_states_mass_mₑ": 5.6, "effective_density_of_valence_states_at_300_K_per_cm3": 3.3e+20, "valence_top_at": "zone-boundary point k = (0, 1, 0)", "distance_to_the_next_valence_band_eV": 0.0}, "structure": {"cell": {"a": 4.21, "b": 18.214, "c": 13.384}, "sites": [["Rb", "4a", 0, 0.1124, 0], ["Rb", "4a", 0, 0.1261, 0.3463], ["Sr", "4a", 0, 0.1859, 0.6591], ["Cu", "4a", 0, 0.4545, 0.2696], ["Cl", "4a", 0, 0.0287, 0.6906], ["Cl", "4a", 0, 0.2995, 0.0144], ["Cl", "4a", 0, 0.3212, 0.3094], ["Cl", "4a", 0, 0.3401, 0.6721], ["Cl", "4a", 0, 0.4932, 0.9232]], "relaxed_in": "r²SCAN+rVV10", "starting_structure": "a calculated one from the Alexandria database"}, "ground_state": {"method": "r²SCAN+rVV10", "program": "dft", "energy_above_hull_meV_per_atom": 39, "magnetic_order": "none"}, "notes_on_the_results": {"notes": ["The valence band comes within 0.02 eV of its top at Γ too.", "Holes, whose edge lies at the zone-boundary point k = (0, 1, 0): 1.97 mₑ along a, 5.07 along c and 2500 along b, with a harmonic mean of 4.26. Their band comes within 0.02 eV of that edge at Γ, where the gap counts as direct. Their density-of-states mass, with all bands and valleys, is 5.56 mₑ. At the edge's own wavevector, the next band lies 0.10 eV lower. Among the states within 0.1 eV of the edge, that vertical distance falls to zero."]}, "run_times": {"this_property": ["r²SCAN+rVV10 single point with band energies, 6 runs (18 atoms, 20 k-points): from 14 s (bands at 28 k-points) to 3.0 min (bands at 320 k-points) on 16 vCPUs (Intel Xeon), summing to 6.7 min.", "r²SCAN+rVV10 single point with band energies (18 atoms, 20 k-points, bands at 1 k-point): 21 s on 4 vCPUs (Intel Xeon).", "BoltzTraP2, band interpolation and Boltzmann transport (18 atoms, 8 bands, 249 irreducible k-points): 12 s on 4 vCPUs (AMD EPYC).", "Together these used 1.8 vCPU-hours."]}}